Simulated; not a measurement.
{"formula": "Ag2MgGaTe4", "space_group": "I-4", "property": "optical response and colour of a metal", "method": {"name": "r²SCAN+rVV10", "program": "dft", "known_error": "In our tests on 21 metals, its reflectance near 633 nm missed the measured one by 4 percentage points in the median, but by 19 to 28 in copper, TiN and AuAl₂, and in an earlier test by 38 in VN."}, "notes": ["The spectrum is that of independent particles, without local fields or spin–orbit coupling. The free electrons' damping isn't calculated, but taken as 0.1 eV. The transitions between bands are smeared by 0.1 eV, and their lifetimes, which would smooth peaks and dips, are left out.", "A reflectance is a flat surface's at normal incidence, and the colour is that of its mirror reflection in daylight. They and ε are means over polarisations. The film is free-standing and has that mean ε, and the sunlight is AM1.5G. The sphere is far smaller than the wavelength, and a value for a range is a mean over photon energy. The dip is the lowest clear local minimum from 390 to 750 nm, and its place is only rough.", "r²SCAN+rVV10 puts the filled d bands of Ag too high, so any transitions from them begin too low, in a true metal by some tenths of an eV.", "The lowest plasmon is taken as the first energy at which ε₁ rises through zero with an ε₂ under 2, or under 5 if that zero is sharp. The strongest peak of energy loss can lie far higher. Over 8 eV ε₁ often grazes zero, so the plasmon can be many eV wide, and another zero could have counted. Its energy hasn't been tested against measurement."], "structure": {"cell": {"a": 6.318, "c": 12.472}, "sites": [["Ag", "2a", 0, 0, 0], ["Ag", "2c", 0, 0.5, 0.25], ["Mg", "2b", 0, 0, 0.5], ["Ga", "2d", 0, 0.5, 0.75], ["Te", "8g", 0.2382, 0.2564, 0.8705]], "relaxed_in": "r²SCAN+rVV10", "starting_structure": "a calculated one from the Alexandria database"}, "values": {"unscreened_plasma_energy_of_free_electrons_eV": 2.37, "polarisation_of_plasmon_and_onset": "none, as they are those of the mean ε", "lowest_plasmon_eV": 13.74, "interband_onset_eV": null, "reflectance_percent": {"450 nm": 22, "550 nm": 24, "633 nm": 19, "650 nm": 18}, "permittivity_at_633_nm": {"ε1": 6.2, "ε2": 0.96}, "dip_in_reflectance": {"wavelength_nm": 430, "reflectance_percent": 21}, "interband_ε2": {"0.5 eV": 13, "0.75 eV": 8.2, "1 eV": 3.8, "1.25 eV": 2.6, "1.5 eV": 1.3, "2 eV": 1.0, "3 eV": 2.7, "5 eV": 9.0}, "colour_CIELAB": {"L*": 55, "a*": -8, "b*": 1, "C*": 8}, "sunlight_absorbed_by_an_opaque_piece_percent": 74, "daylight_through_a_10_nm_film_percent": 71, "width_of_hyperbolic_range_eV": 0.0, "absorption_of_a_small_sphere_in_water_um2_per_um3": {"400 to 700 nm": 6.3, "700 to 1350 nm": 12}, "mean_interband_ε2_from_800_to_2500_nm": 5.1}, "ground_state": {"method": "r²SCAN+rVV10", "program": "dft", "energy_above_hull_meV_per_atom": 78, "magnetic_order": "none"}, "notes_on_the_results": {"notes": ["The free electrons' plasma energy is 2.37 eV (2.3 across c and 2.4 along c). The mean ε₁ first rises through zero at 1.18 eV, but with an ε₂ of 3.2 that is too damped to count as a plasmon. With such a loss a zero counts only if its width is under a fifth of its energy, and this one's width is 0.64 eV. The lowest zero that is sharp, or has little loss, is the plasmon at 13.74 eV.", "Up to 8 eV, the mean ε₂ of the transitions between bands has local peaks of 4.2 at 2.6 eV and 12 at 4.6 eV. It is already over 1 at 0.3 eV, the lowest energy that is looked at, so no onset is given. But it falls under 1 higher up. Counting only energies below 5 eV, it stays there longest from 1.55 eV, and that stretch ends at 1.99 eV. A clear window, in which it stays under 1 just above the plasmon, is looked for only where the plasmon lies under 5 eV.", "Between 0.5 and 5 eV, a small sphere of it in water absorbs with its most prominent peak at 1.06 eV, where its cross-section for each volume is 23 μm² per μm³ and ε is −2.8 + 3.5i for the polarisation that absorbs most. By 5 eV that cross-section has risen further, to 43. The sphere's plasmon needs ε₁ near −3.5 and a small ε₂.", "From 1.14 eV to 1.21 eV, ε₁ is negative for one polarisation and positive for another. But to count as hyperbolic it has to be larger in size than ε₂ in both, and no such range is 0.05 eV wide. Within that stretch it comes nearest at 1.20 eV, where ε is 0.48 + 3.6i across c and −0.30 + 2.1i along c."]}, "run_times": {"this_property": ["r²SCAN+rVV10 single point with independent-particle optics (8 atoms, 245 k-points, 131 bands, k·p interpolation between the k-points): 1.8 min on 4 vCPUs (AMD EPYC)."]}}